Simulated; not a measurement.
{"formula": "V2Se9", "space_group": "C2/c", "property": "lattice thermal conductivity", "of": {"temperature_K": 600}, "method": {"name": "the phonons' Boltzmann equation with three-phonon, four-phonon and isotope scattering but none by spins, and wave-like tunnelling between branches, on forces from r²SCAN+rVV10", "program": "The DFT code, phono3py 4.13 and FourPhonon 1.3, with our own scripts for the force constants", "known_error": "Our test against measurement left out runs that failed such a check."}, "notes": ["The forces are those of the antiferromagnetic state that was calculated, at 0 K. Heat that the spins carry is left out, and so is their scattering of phonons. That scattering would lower the lattice's part, above all where the spins are disordered. In our test at 300 K, MnF₂, MnO and MnTe, and NiO and Fe₂O₃ with a U, came out at 0.7 to 1.4 times their measured conductivities, but Cr₂O₃ at 3.4 times.", "An element's sites are numbered in the order in which the structure lists them.", "Wavevectors q are in the reciprocal axes of the conventional cell.", "The remaining notes are on the crystal's structure and ground state.", "Without a U, the gap in r²SCAN+rVV10 of a compound with moments on an open d shell can be several times too narrow.", "r²SCAN+rVV10 can choose the wrong magnetic order, or give one to a crystal that really has none."], "caution": "Some of these results are doubtful; see the notes after them.", "values": {"conductivity_W_per_m_K": null}, "structure": {"cell": {"a": 10.705, "b": 12.462, "c": 8.146, "beta": 94.73}, "sites": [["V", "8f", 0.1261, 0.2328, 0.4117], ["Se", "4e", 0, 0.0852, 0.25], ["Se", "8f", 0.0599, 0.1512, 0.9609], ["Se", "8f", 0.1011, 0.3109, 0.1093], ["Se", "8f", 0.1658, 0.341, 0.676], ["Se", "8f", 0.2396, 0.4139, 0.4441]], "relaxed_in": "r²SCAN+rVV10", "starting_structure": "a calculated one from the Materials Project"}, "ground_state": {"method": "r²SCAN+rVV10", "program": "dft", "energy_above_hull_meV_per_atom": 0, "magnetic_order": "antiferromagnetic"}, "notes_on_the_results": {"notes": ["The conductivity isn't settled, since much of the heat would pass by tunnelling between modes, which this method overestimates in a crystal of weakly bound layers, chains or molecules.", "The solution itself came to 0.74 W/(m K), as a mean over directions. That and the figures below may be far off, and count as no values. The force constants were fitted to the forces in 36 randomly displaced supercells, with Born charges found by perturbation theory with PBEsol+U, on the crystal as relaxed in that, with a U of 2.4 eV on V.", "By direction, the solution came to 1.06 W/(m K) along a, 0.25 along b and 0.82 along c, and its principal values are 0.25, 0.42 and 1.56. The lowest lies along b. The lowest isn't settled, since much of it is tunnelling between modes, which this method overestimates across weakly bound layers or chains. The middle principal value, 0.42, may be too high, since 28% of it is tunnelling between modes, which this method overestimates across weakly bound chains or molecules.", "The heat capacity is 1.65 MJ/(m³ K). In displacements as large as classical thermal motion's, the cubic forces are 26% of the harmonic ones. The strongest bonds set that figure, which says little of a loosely held atom. Over all the modes, most of which carry little heat, the phonons' widths are on average 5.3% of their frequencies, and would be 3.5% without four-phonon scattering. Four-phonon collisions make 21% of the scattering of those that carry the heat.", "Half of the heat is carried by phonons below 32 cm⁻¹, and nine tenths below 68, in a spectrum that reaches 344 and whose widest gap runs from 183 to 258. Half is carried by free paths of over 8.5 nm, in modes that hold 1.5% of the heat capacity. Half is carried by phonons that are faster than 1.5 km/s, and half by those that live longer than 5.2 ps. These medians follow whichever modes still carry the heat, so more scattering can raise them.", "By frequency, 26% of the heat is carried below 20 cm⁻¹, and from there, in steps of 10 cm⁻¹, the shares are 22, 16, 10, 10, 7, 3 and 1%, with 4% above 90. By branch, counted from the lowest at each wavevector, the first 6 carry 16, 22, 14, 7, 6 and 3%, and the other 60 together 32%.", "These are the 8 modes with the largest shares of the heat on this mesh of 350 wavevectors, each with its number of equivalent wavevectors, its frequency, speed and lifetime, and their joint share: branch 3 at q = (0, 0, 1/7), ×2, 19 cm⁻¹, 3.3 km/s, 20 ps, 3.0%; branch 3 at q = (1/5, 0, 0), ×2, 21 cm⁻¹, 3.5 km/s, 12 ps, 2.1%; branch 3 at q = (0, 1/5, 1/7), ×4, 19 cm⁻¹, 2.7 km/s, 7.2 ps, 1.2%; branch 4 at q = (1/5, 1/5, 1/7), ×4, 34 cm⁻¹, 3.2 km/s, 5.5 ps, 1.2%; branch 3 at q = (0, 1/5, 0), ×2, 13 cm⁻¹, 2.3 km/s, 18 ps, 1.2%; branch 3 at q = (1/5, 1/5, 0), ×4, 22 cm⁻¹, 2.5 km/s, 7.2 ps, 1.1%; branch 2 at q = (0, 0, 1/7), ×2, 11 cm⁻¹, 1.8 km/s, 23 ps, 1.1%; branch 2 at q = (0, 1/5, 1/7), ×4, 12 cm⁻¹, 1.6 km/s, 18 ps, 1.0%. The modes nearest Γ also stand for the longer waves that the mesh misses, so their shares, and those of the lowest frequencies, depend on the mesh. The four-phonon rates are sampled at random, so the lifetime and share of a mode that is scattered mostly that way can be far off.", "It would be 25% higher without four-phonon scattering, the same with one isotope of each element, and 2% lower by relaxation times, which treat every collision as resisting the flow. Tunnelling between modes gives 21% of it, or 0.16 W/(m K), which is left out of the shares of the heat above. Our own correction for the longest sound waves, which phono3py's mesh samples poorly, gives 8% of the conductivity. In grains of 100 nm, whose walls scatter every phonon, it is 0.67 W/(m K), or 91% as much. Of the heat in those grains, tunnelling aside, half is carried below 34 cm⁻¹ and nine tenths below 70, and the lowest three branches carry 48%. Tunnelling isn't calculated again for the mean values without four-phonon scattering, with one isotope of each element and in grains, but is held at 0.16 W/(m K).", "By the fitted force constants, the lowest optical mode at Γ is 18 cm⁻¹, with 100% of its kinetic energy on Se (32% on Se2 and 25% on Se4); and the lowest mode of the waves that double the cell, at the zone-boundary point q = (1, 0, 0), is 15 cm⁻¹, with 88% of its kinetic energy on Se (20% on Se2 and 19% on Se3) and 12% on V. Under 40 cm⁻¹ the fit can be off by tens of cm⁻¹, and can hide a weak instability.", "At 600 K its phonons are strongly damped. Heat then also shifts their frequencies, which is left out, and can change the value by a third or more.", "A separate calculation of its harmonic spectrum, by frozen waves, found no imaginary mode at its own wavevectors."]}, "run_times": {"this_property": ["Drawing of randomly displaced supercells: 2 s on 4 vCPUs (AMD EPYC).", "r²SCAN+rVV10 single point, 38 runs (spin-polarised): from 86 s (176 atoms, 1 k-point) to 6.8 min (220 atoms, 2 k-points) on 16 vCPUs (AMD EPYC), summing to 2.0 h.", "r²SCAN+rVV10 single point, 2 runs (220 atoms, 2×2×2 k-mesh, spin-polarised): 8.0 to 14 min each on 32 vCPUs (Intel Xeon).", "PBEsol+U single point, 3 runs (44 atoms, spin-polarised): from 20 s (12 k-points) to 48 s (48 k-points) on 16 vCPUs (AMD EPYC), summing to 92 s.", "PBEsol+U search for the lowest filling of the orbitals (44 atoms, 4 k-points, spin-polarised, light settings): 1.8 min on 4 vCPUs (AMD EPYC).", "PBEsol+U relaxation, 2 runs (44 atoms, spin-polarised): 50 s (45 k-points, 2 steps) and 2.1 min (24 k-points, 9 steps) on 16 vCPUs (AMD EPYC).", "PBEsol+U single point with band energies, 3 runs (44 atoms, 45 k-points, spin-polarised): from 46 s (bands at 10 k-points) to 3.5 min (bands at 77 k-points) on 16 vCPUs (AMD EPYC), summing to 6.7 min.", "PBEsol+U DFPT permittivity and Born charges with their ground state (44 atoms, 24 k-points, spin-polarised): 4.9 h on 32 vCPUs (Intel Xeon).", "phono3py and FourPhonon, phonon Boltzmann transport with three-phonon scattering and randomly sampled four-phonon processes, after a fit of force constants to given forces (22 atoms, 350 three-phonon q-points): 8.5 min on 16 vCPUs (Intel Xeon).", "Together these used 207 vCPU-hours."]}}